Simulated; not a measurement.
{"formula": "In4Ga5", "space_group": "I4/mmm", "property": "optical response and colour of a metal", "method": {"name": "r²SCAN", "program": "dft", "known_error": "In our tests on 21 metals, its reflectance near 633 nm missed the measured one by 4 percentage points in the median, but by 19 to 28 in copper, TiN and AuAl₂, and in an earlier test by 38 in VN."}, "notes": ["The spectrum is that of independent particles, without local fields or spin–orbit coupling. The free electrons' damping isn't calculated, but taken as 0.1 eV. The transitions between bands are smeared by 0.1 eV, and their lifetimes, which would smooth peaks and dips, are left out.", "A reflectance is a flat surface's at normal incidence, and the colour is that of its mirror reflection in daylight. They and ε are means over polarisations. The film is free-standing and has that mean ε, and the sunlight is AM1.5G. The sphere is far smaller than the wavelength, and a value for a range is a mean over photon energy.", "The lowest plasmon is taken as the first energy at which ε₁ rises through zero with an ε₂ under 2, or under 5 if that zero is sharp. The strongest peak of energy loss can lie far higher. Over 8 eV ε₁ often grazes zero, so the plasmon can be many eV wide, and another zero could have counted. Its energy hasn't been tested against measurement."], "caution": "The crystal's structure or ground state is in some doubt; see the notes after the results.", "values": {"unscreened_plasma_energy_of_free_electrons_eV": 9.2, "least_unscreened_plasma_energy_over_polarisations_eV": 8.99, "polarisation_of_plasmon_and_onset": "none, as they are those of the mean ε", "lowest_plasmon_eV": 12.25, "interband_onset_eV": null, "reflectance_percent": {"450 nm": 91, "550 nm": 91, "633 nm": 90, "650 nm": 90}, "permittivity_at_633_nm": {"ε1": -49, "ε2": 21}, "interband_ε2": {"0.5 eV": 147, "0.75 eV": 86, "1 eV": 64, "1.25 eV": 45, "1.5 eV": 34, "2 eV": 18, "3 eV": 4.8, "5 eV": 1.1}, "plasmonic_quality_−ε1/ε2_at_633_nm": 2.4, "colour_CIELAB": {"L*": 96, "a*": 0, "b*": -1, "C*": 1}, "sunlight_absorbed_by_an_opaque_piece_percent": 9, "daylight_through_a_10_nm_film_percent": 10, "width_of_hyperbolic_range_eV": 0.0, "absorption_of_a_small_sphere_in_water_um2_per_um3": {"400 to 700 nm": 2.8, "700 to 1350 nm": 0.88}, "mean_interband_ε2_from_800_to_2500_nm": 67}, "structure": {"cell": {"a": 9.009, "c": 4.813}, "sites": [["In", "8i", 0.3216, 0, 0], ["Ga", "2a", 0, 0, 0], ["Ga", "8h", 0.3436, 0.3436, 0]], "relaxed_in": "r²SCAN", "starting_structure": "a calculated one from the Alexandria database"}, "ground_state": {"method": "r²SCAN", "program": "dft", "energy_above_hull_meV_per_atom": 105, "magnetic_order": "none"}, "notes_on_the_results": {"notes": ["The free electrons' plasma energy is 9.20 eV (9.0 across c and 9.6 along c). With the transitions between bands, the lowest plasmon lies at 12.25 eV, where the mean ε₁ rises through zero and ε₂, with the free electrons' part, is 0.06.", "The mean ε₂ of the transitions between bands is already over 1 at 0.3 eV, the lowest energy that is looked at, so no onset is given. A clear window, in which it stays under 1 just above the plasmon, is looked for only where the plasmon lies under 5 eV.", "At 633 nm, depending on the polarisation, it reflects 89% across c and 91% along c, a contrast of 2 points.", "The absorption of a small sphere of it in water has no strong, clear peak between 0.5 and 5 eV, but rises to 39 μm² per μm³ by 5 eV. The sphere's plasmon needs ε₁ near −3.5 and a small ε₂.", "The remaining notes are on the crystal's structure and ground state.", "The crystal's relaxation moved far from the starting structure."]}, "run_times": {"this_property": ["r²SCAN single point with independent-particle optics (9 atoms, 320 k-points, 80-point k-mesh for the optics, 118 bands, k·p interpolation between the k-points): 98 s on 4 vCPUs (AMD EPYC)."]}}